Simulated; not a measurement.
{"formula": "Cu2CdGeSe3S", "space_group": "Cm", "property": "Raman spectrum", "method": {"name": "harmonic modes at Γ, from force constants, Born charges and Raman tensors by perturbation theory in r²SCAN, with Placzek's formula for a powder's areas at 532 nm and 300 K, off resonance", "program": "The DFT code, with our own scripts for the modes, their symmetries and their areas", "known_error": "In our tests on 40 insulators, half of 110 measured Raman lines were met within 1.4%, and nine in ten within 7%."}, "notes": ["Strongest means of largest area. Widths aren't calculated, and a narrow line may stand taller.", "Only a few kinds of bond are examined in naming a mode's motion, so it may also stretch others.", "Copper's filled 3d levels lie too high in r²SCAN, which often makes the gap far too narrow, so the electrons' response may be several times too large.", "Stability away from Γ wasn't calculated.", "The remaining notes are on the crystal's structure and ground state.", "r²SCAN puts Cu's and Ag's filled d levels too high, so such a compound's gap is typically 0.6 to 1.1 eV too narrow, and can close."], "caution": "Some of these results are doubtful; see the notes after them.", "structure": {"cell": {"a": 8.054, "b": 8.074, "c": 6.76, "beta": 126.05}, "sites": [["Cu", "4b", 0, 0.2356, 0], ["Cd", "2a", 0.4869, 0, 0.4781], ["Ge", "2a", 0.9993, 0, 0.4831], ["Se", "2a", 0.6307, 0, 0.2102], ["Se", "4b", 0.1311, 0.2315, 0.757], ["S", "2a", 0.0929, 0, 0.2239]], "relaxed_in": "r²SCAN", "starting_structure": "a calculated one from the Open Quantum Materials Database"}, "values": {"lines_allowed_by_symmetry": 21, "strongest_line_cm-1": null, "strongest_line_percent_of_area": null, "strongest_line_efficiency_1e-9_per_cm_per_sr": null, "total_efficiency_1e-9_per_cm_per_sr": null, "lines": [{"frequency_cm-1": 50, "symmetry": "A″", "area_percent_of_strongest": null, "kinetic_energy_and_motion": "Cu 35%, Cd 34%, Se 27%"}, {"frequency_cm-1": 50, "symmetry": "A′", "area_percent_of_strongest": null, "kinetic_energy_and_motion": "Cd 40%, Cu 28%, Se 27%"}, {"frequency_cm-1": 68, "symmetry": "A″", "area_percent_of_strongest": null, "kinetic_energy_and_motion": "Cu 80%, Se 15%"}, {"frequency_cm-1": 73, "symmetry": "A′", "area_percent_of_strongest": null, "kinetic_energy_and_motion": "Cd 59%, Se 17%, Ge 17%"}, {"frequency_cm-1": 94, "symmetry": "A″", "area_percent_of_strongest": null, "kinetic_energy_and_motion": "Cu 49%, Se 31%, Ge 18%"}, {"frequency_cm-1": 96, "symmetry": "A′", "area_percent_of_strongest": null, "kinetic_energy_and_motion": "Cu 50%, Ge 23%, Se 16%"}, {"frequency_cm-1": 134, "symmetry": "A′", "area_percent_of_strongest": null, "kinetic_energy_and_motion": "Cu 71%, Se 18%"}, {"frequency_cm-1": 143, "symmetry": "A″", "area_percent_of_strongest": null, "kinetic_energy_and_motion": "Cu 49%, Cd 27%, Se 16%"}, {"frequency_cm-1": 154, "symmetry": "A′", "area_percent_of_strongest": null, "kinetic_energy_and_motion": "Cu 46%, Cd 23%, Se 20%"}, {"frequency_cm-1": 176, "symmetry": "A″", "area_percent_of_strongest": null, "kinetic_energy_and_motion": "Se 79%, Cu 18%"}, {"frequency_cm-1": 176, "symmetry": "A′", "area_percent_of_strongest": null, "kinetic_energy_and_motion": "Se 74%, Cu 19%"}, {"frequency_cm-1": 181, "symmetry": "A″", "area_percent_of_strongest": null, "kinetic_energy_and_motion": "Se 69%"}, {"frequency_cm-1": 183, "symmetry": "A′", "area_percent_of_strongest": null, "kinetic_energy_and_motion": "Se 63%, Cu 33%"}, {"frequency_cm-1": 187, "symmetry": "A″", "area_percent_of_strongest": null, "kinetic_energy_and_motion": "Se 77%, Cu 19%"}, {"frequency_cm-1": 191, "symmetry": "A′", "area_percent_of_strongest": null, "kinetic_energy_and_motion": "Se 77%, Cd 18%"}, {"frequency_cm-1": 212, "symmetry": "A′", "area_percent_of_strongest": null, "kinetic_energy_and_motion": "Se 66%, Ge 23%"}, {"frequency_cm-1": 254, "symmetry": "A″", "area_percent_of_strongest": null, "kinetic_energy_and_motion": "Ge 58%, Se 42%"}, {"frequency_cm-1": 262, "symmetry": "A′", "area_percent_of_strongest": null, "kinetic_energy_and_motion": "Ge 54%, Se 39%"}, {"frequency_cm-1": 269, "symmetry": "A′", "area_percent_of_strongest": null, "kinetic_energy_and_motion": "S 84%"}, {"frequency_cm-1": 283, "symmetry": "A″", "area_percent_of_strongest": null, "kinetic_energy_and_motion": "S 84%; stretches Cu–S"}, {"frequency_cm-1": 337, "symmetry": "A′", "area_percent_of_strongest": null, "kinetic_energy_and_motion": "S 74%, Ge 25%; stretches Ge–S"}], "optical_modes_by_where_symmetry_allows_them": {"Raman and infrared": "12A′ + 9A″"}, "mean_electronic_permittivity": 10.83}, "ground_state": {"method": "r²SCAN", "program": "dft", "energy_above_hull_meV_per_atom": 9, "magnetic_order": "none"}, "notes_on_the_results": {"notes": ["In r²SCAN the least direct gap is only 0.30 eV, under our limit of 0.7 eV, below which a response of third order depends strongly on the gap, and may not be converged. So the lines' areas are unsettled, and nothing that rests on them counts as a value.", "By the unsettled areas, the line of largest area, at 212 cm⁻¹ and of symmetry A′, has an efficiency of 83246 × 10⁻⁹ per cm and steradian, and 48% of the area of all the transverse lines. Together, they have 174210 × 10⁻⁹ per cm and steradian.", "In the vibration at 212 cm⁻¹, with the largest move of an atom taken as 0.1 Å, the first-order changes of length include +0.05 Å for Cu–S (2.27 Å long), −0.13 to −0.10 Å for Ge–Se (2.39 to 2.40 Å long), +0.02 to +0.03 Å for Cu–Se (2.42 to 2.43 Å long), +0.04 Å for Cd–S (2.57 Å long) and −0.01 to +0.05 Å for Cd–Se (2.65 to 2.66 Å long).", "With a least direct gap of only 0.30 eV in r²SCAN, the Raman strengths are rough, and in our test a gap of 1.2 eV gave ZnO the wrong strongest line. They grow fast as a gap narrows, so any error in the gap shows in them, and a laser of 2.33 eV that is near the real gap, or above it, gives other strengths, by resonance.", "Polar modes are given at their transverse frequencies, with only the Raman area that is scattered within about 15 cm⁻¹ of those. Their longitudinal and oblique waves scatter at other frequencies, up to 349 cm⁻¹, and are left out of the lines, the total and the shares."]}, "run_times": {"this_property": ["r²SCAN DFPT Γ-point phonons, permittivity and Born charges with their ground state (8 atoms, 245 k-points, 1,215-point k-mesh for the density and further k-points of its own for the field's response): 3.2 min on 16 vCPUs (AMD EPYC).", "r²SCAN DFPT Raman tensors and χ⁽²⁾ with their ground state (8 atoms, 4×4×4 k-mesh, 448-point k-mesh for the density and further k-points of its own for the field's response): 45 min on 16 vCPUs (AMD EPYC).", "Together these used 13 vCPU-hours."]}}